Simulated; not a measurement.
{"formula": "SrAgAl", "space_group": "Pnma", "property": "Bader charges", "method": {"name": "r²SCAN, with Bader's analysis of the density", "program": "our DFT code", "known_error": "In our tests on over 100 crystals, our DFT code's and VASP's mean charges of an element differed by 0.01 e in the median, and by about 0.3 e at most, in perchlorates, where our DFT code's match a calculation with all the electrons."}, "notes": ["A Bader charge is not an oxidation state: in a salt it's usually smaller, and in an alloy it also counts how the atoms share the space.", "Our own script averages the atoms' charges, and gives any maximum of the density on a bond between two like atoms of a non-metal or metalloid to those atoms.", "Electrons between the atoms, as in an electride, count as an atom's unless the density has a maximum there."], "structure": {"cell": {"a": 7.61, "b": 4.715, "c": 8.254}, "sites": [["Sr", "4c", 0.0242, 0.25, 0.1779], ["Ag", "4c", 0.2929, 0.25, 0.8774], ["Al", "4c", 0.141, 0.25, 0.5607]], "relaxed_in": "r²SCAN", "starting_structure": "a calculated one from the Alexandria database"}, "values": {"mean_charges_e": {"Sr": 1.31, "Ag": -1.46, "Al": 0.15}, "mean_basin_volumes_Å3": {"Sr": 20.1, "Ag": 31.8, "Al": 22.1}}, "ground_state": {"method": "r²SCAN", "program": "our DFT code", "energy_above_hull_meV_per_atom": 25, "magnetic_order": "none"}, "run_times": {"this_property": ["Our DFT code, r²SCAN single point with Bader charges (12 atoms, 320 k-points): 24 s on 16 vCPUs (Intel Xeon)."]}}